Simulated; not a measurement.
{"formula": "Y2Sc3", "space_group": "I4/mmm", "property": "a calculation that gave no result", "of": {"calculation": "magnetocrystalline anisotropy", "settings": {"functional": "r2SCAN", "self-consistent": false}}, "method": {"name": "magnetocrystalline anisotropy, for the crystal as relaxed in r²SCAN", "program": "dft"}, "notes": ["The remaining notes are on the crystal's structure and ground state.", "r²SCAN can give a metal moments that are too large, or that the real one lacks, and can choose the wrong order."], "caution": "The crystal's structure or ground state is in some doubt; see the notes after the results.", "structure": {"cell": {"a": 3.519, "c": 23.17}, "sites": [["Y", "4e", 0, 0, 0.1901], ["Sc", "2a", 0, 0, 0], ["Sc", "4e", 0, 0, 0.4123]], "relaxed_in": "r²SCAN", "starting_structure": "a calculated one from the Alexandria database"}, "ground_state": {"method": "r²SCAN", "program": "dft", "energy_above_hull_meV_per_atom": 79, "magnetic_order": "antiferromagnetic"}, "notes_on_the_results": {"notes": ["The anisotropy is not settled, since the spins' response to spin–orbit coupling could not be solved.", "The remaining notes are on the crystal's structure and ground state.", "Against the structure on which the magnetic orders were first compared, the lowest one's relaxation strains the crystal by up to 1.8% and shifts atoms by up to 0.14 Å."]}, "run_times": {"this_calculation": ["r²SCAN single point with force-theorem magnetic anisotropy, stopped by an error (5 atoms, 288 k-points, spin-polarised): 30 s on 16 vCPUs (AMD EPYC)."]}}